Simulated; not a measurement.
{"title": "Diffusion of Y through θ-TaN, by Ta vacancies", "series": ["Guests in θ-TaN, on the Ta site", "Y in conducting nitrides, on a metal's site"], "method": "Plane-wave PAW DFT in our DFT code, in a neutral periodic cell of the ideal crystal, of fixed size, at 0 K, with no zero-point energy or spin–orbit coupling. The learned potential PET-OMat-S 1.0 proposed starting structures, and gives none of the values. r²SCAN relaxed them with quicker settings: a 2×2×2 k-mesh, a smearing of 0.2 eV, coarser grids, larger cores for a host's late metals, and plane waves that fade out around 390 eV. r²SCAN's energies are single points at those structures, on a 6×6×6 mesh (interpolated from a coarser one) with that cutoff at 510 eV and a search for lower electronic and magnetic states, and are extrapolated from a smearing of 0.1 eV to none. PBEsol, RPBE and optB86b-vdW gave single points on the coarse mesh, with spin only where r²SCAN has moments and with those structures stretched to each one's own lattice, and take r²SCAN's correction for the mesh. Tantalum has 13 valence electrons.", "search": "The potential found 10 forms and tried 43 paths between them. r²SCAN then made 7 relaxations, screened the saddles that could matter by single points, and made 4 climbing-image elastic bands, from bent starts. No saddle's vibrations were calculated. The search allows one vacancy, within 5.2 Å of the guest, and at most one host atom on a wrong site, so it leaves out clusters of vacancies. This is diffusion through the perfect lattice, while in a real film grain boundaries are often much faster.", "definitions": "The migration barrier is the highest saddle of the lowest path found on which the guest can travel without end, over the defect's lowest form. The pair has to travel as a whole, so the vacancy must also get round the guest, or leave it and come back. A binding energy is positive where the two attract. The activation energies are the highest saddle over the lone guest on its site, with and without the cost of making the vacancy, and hold at low temperature while few guests are paired. But where a vacancy costs less than the binding energy, most guests on these sites are paired in equilibrium, so the one with equilibrium vacancies counts from the pair, and equals the migration barrier. Clusters aren't allowed for. A guest that prefers another sort of site has to pay that difference too. A removed host atom goes to a reservoir at either of two limits. Each is where the host meets that pure element (body-centred cubic Ta; N₂ gas) or, if that comes first, where the other element's vacancies cost nothing. Each method has its own limits, which are named as in r²SCAN. These are outer bounds, which ignore antisites, the host's other compounds and any that the guest would form. A relaxation volume is by how much the defect would swell the crystal at a fixed shape (which the bulk modulus also assumes), and directions are on the conventional cell's three axes.", "known_errors": "Against measurements, the main method's activation energies with equilibrium vacancies, taken at a pure element's chemical potential or midway between the two and not at these records' narrower limits, were 51% off on average (2.25 eV, and at worst 101% too high, for Mo in MoSi₂) for 10 cases in TiC, ZrC, NbC, NiAl, MoSi₂, TiSi₂, CoSi₂ and TiN, and 9 were too high. That misses our mark for the values. The other functionals erred alike. The cell's size and the search's limits explain a part. The rest, which wasn't tested, is probably that real samples are off stoichiometry, and diffuse by clusters of defects or along boundaries. So diffusion in a real film may be many decades faster. The barrier wasn't checked apart from the other terms. In tests, a final mesh 1.6 times as dense moved 9 barriers by 0.01 eV on average (0.4% of their size, and 0.03 eV at most), and 21 vacancies' formation energies by 0.03 eV on average (1.4% of their size, and 0.13 eV at most). Cells of twice the size moved 14 barriers by 0.09 eV on average (3.0% of their size, and 0.39 eV at most), and 12 vacancies' formation energies by 0.07 eV on average (2.3% of their size, and 0.29 eV at most). VASP in our DFT code's place moved 7 barriers by 0.01 eV on average (0.3% of their size, and 0.02 eV at most), and 4 vacancies' formation energies by 0.01 eV on average (0.3% of their size, and 0.02 eV at most). The search can miss a lower path or form. Of 53 routes that a test searched again, twice as hard and with other potentials, 4 ended with a saddle or a resting form over 0.1 eV lower, and 2 with one that much higher, by up to 23% of the barrier. Binding energies are less sure in proportion. The denser mesh moved 7 of them by 0.03 eV on average (9% of their size, and 0.06 eV at most), and the larger cells moved 10 by 0.04 eV (10%, and 0.14 eV at most).", "host": {"name": "θ-TaN", "structure": "WC type", "space_group": "P-6m2 (187)", "r²SCAN lattice constants, Å": [2.936, 2.936, 2.885], "r²SCAN bulk modulus, GPa": 357, "supercell": "128 sites, at least 11.54 Å from their images", "formation energy, eV per atom": {"r²SCAN": -1.33, "PBEsol": -1.33, "RPBE": -0.94, "optB86b-vdW": -1.33}, "r²SCAN mean Bader charges, e": {"Ta": 1.66, "N": -1.66}, "r²SCAN chemical potentials, in eV from the pure elements'": {"Ta-rich": {"Ta": 0.0, "N": -2.65}, "N-rich": {"Ta": -2.65, "N": 0.0}}}, "values": {"migration barrier, eV": {"r²SCAN": 3.91, "PBEsol": 3.88, "RPBE": 3.69, "optB86b-vdW": 3.79}, "vacancy's formation energy, eV": {"against pure Ta": {"r²SCAN": 3.66, "PBEsol": 3.68, "RPBE": 3.01, "optB86b-vdW": 3.66}, "Ta-rich": {"r²SCAN": 3.66, "PBEsol": 3.68, "RPBE": 3.01, "optB86b-vdW": 3.66}, "N-rich": {"r²SCAN": 1.0, "PBEsol": 1.01, "RPBE": 1.12, "optB86b-vdW": 0.99}}, "activation energy with equilibrium vacancies, eV": {"Ta-rich": {"r²SCAN": 6.61, "PBEsol": 6.7, "RPBE": 5.86, "optB86b-vdW": 6.63}, "N-rich": {"r²SCAN": 3.96, "PBEsol": 4.03, "RPBE": 3.98, "optB86b-vdW": 3.96}}, "binding energy of the lowest pair, eV": {"r²SCAN": 0.95, "PBEsol": 0.86, "RPBE": 0.84, "optB86b-vdW": 0.82}, "activation energy at a fixed concentration of vacancies, eV": {"r²SCAN": 2.96, "PBEsol": 3.02, "RPBE": 2.85, "optB86b-vdW": 2.97}, "r²SCAN binding energy of a pair 5.09 Å apart, partly with the quicker settings, eV": 0.13, "the path's highest hop that moves the guest": {"in which": "the guest moves 2.68 Å", "its top over the lowest pair, eV": {"r²SCAN": 1.73, "PBEsol": 1.79, "RPBE": 1.71, "optB86b-vdW": 1.75}}, "directions": "That barrier is for travel within the (0 0 1) plane or any equivalent. A vacancy that goes further than 5.2 Å from the guest wasn't tried, and might open more directions at that barrier.", "migration barrier in all three dimensions (an upper bound), eV": {"r²SCAN": 4.19, "PBEsol": 4.05, "RPBE": 3.91, "optB86b-vdW": 3.99}, "agreement": "r²SCAN, PBEsol, RPBE and optB86b-vdW put the migration barrier from 3.69 to 3.91 eV, a spread of 6% of r²SCAN's value."}, "rates": {"about": "Each is log₁₀ of a rate in s⁻¹, as ν exp(−E/kT) with that functional's energy. ν is 3.6 THz, the frequency in a sine-shaped well of the limiting hop's r²SCAN height, length and mass. That leaves out the entropy and the number of equivalent hops, which can add two or more decades, and an error of 0.1 eV is 0.75 decades at 400 °C.", "one pair's passages over the highest saddle": {"100 °C": {"r²SCAN": -40.3, "PBEsol": -39.9, "RPBE": -37.3, "optB86b-vdW": -38.6}, "400 °C": {"r²SCAN": -16.7, "PBEsol": -16.5, "RPBE": -15.1, "optB86b-vdW": -15.8}, "800 °C": {"r²SCAN": -5.8, "PBEsol": -5.7, "RPBE": -4.8, "optB86b-vdW": -5.2}}}, "the lowest form, in r²SCAN": {"form": "The guest is on a site of Ta, 0.13 Å from its centre. Empty site: Ta (2.8 Å from the guest).", "guest's nearest atoms' distances, Å": {"N": [2.26, 2.26, 2.32, 2.32, 2.37, 2.38], "Ta": [2.87, 2.9, 2.9]}, "guest's Bader charge, e": 1.71, "guest's Bader volume, Å³": 11.6, "guest's moment, μB": 0.0, "relaxation volume, Å³": 1.8, "atoms around the guest (x y z from it, Å)": "N 1.50 -0.66 -1.56; N 1.50 -0.66 1.56; N -1.59 -0.78 -1.50; N -1.59 -0.78 1.50; N -0.06 1.85 -1.49; N -0.06 1.85 1.49; Ta 2.86 0.11 0.00; Ta -0.05 0.12 -2.90; Ta -0.05 0.12 2.90; Ta -1.58 -2.50 0.00; Ta 1.41 2.66 0.00; Ta -3.02 0.10 0.00; Ta -1.53 2.66 0.00"}, "the highest saddle, in r²SCAN": {"on a hop in which": "an atom of Ta moves 2.83 Å", "that atom's nearest atoms' distances, Å": {"N": [1.98, 1.98, 2.4, 2.4, 2.52, 2.52], "Ta": [2.5]}, "guest's nearest atoms' distances, Å": {"N": [2.27, 2.27, 2.33, 2.33, 2.38, 2.38], "Ta": [2.88, 2.9, 2.9, 2.95]}, "guest's Bader charge, e": 1.7, "guest's Bader volume, Å³": 11.5, "guest's moment, μB": 0.02, "relaxation volume, Å³": 4.5, "atoms around the guest (x y z from it, Å)": "N 1.50 -0.65 1.58; N 1.50 -0.65 -1.58; N -1.61 -0.76 -1.50; N -1.61 -0.76 1.50; N -0.04 1.85 -1.50; N -0.04 1.85 1.50; Ta 2.88 0.11 0.00; Ta -0.05 0.13 -2.90; Ta -0.05 0.13 2.90; Ta -1.60 -2.48 0.00; Ta -1.50 2.62 0.00; Ta -3.02 0.11 0.00; Ta 1.44 2.66 0.00"}, "path": {"about": "Energies here are r²SCAN's with the quicker settings, over form A, which is the lowest with the final ones. These hops can be repeated without end, and each round advances the guest by 2.54 Å along [1 -1 0] on average.", "forms": {"A": {"energy, eV": 0.0, "form": "The guest is on a site of Ta, 0.13 Å from its centre. Empty site: Ta (2.8 Å from the guest)."}, "B": {"energy, eV": 0.82, "form": "The guest is on a site of Ta, 0.01 Å from its centre. Empty site: Ta (5.1 Å from the guest)."}}, "hops": [{"from": "A", "to": "B", "in which": "an atom of Ta moves 2.83 Å", "top, eV": 3.9}, {"from": "B", "to": "A", "in which": "an atom of Ta moves 2.83 Å", "top, eV": 3.9}, {"from": "A", "to": "A", "in which": "an atom of Ta moves 2.92 Å", "top, eV": 3.51}, {"from": "A", "to": "A", "in which": "the guest moves 2.68 Å", "top, eV": 1.8}]}, "run_times": ["r²SCAN relaxation of the perfect supercell, in our DFT code (128 atoms): 56 s on 16 vCPUs (AMD EPYC).", "r²SCAN single points at the full cutoff, on the fine mesh with a search for lower electronic states, and on the coarse mesh, in our DFT code, 2 runs (127 to 128 atoms): 532 to 1,585 s each on 16 vCPUs (AMD EPYC).", "single points in PBEsol, RPBE, optB86b-vdW, in our DFT code, 2 runs (127 to 128 atoms): 117 to 940 s each on 8 vCPUs (AMD EPYC).", "relaxations of a reference crystal or molecule in each functional, in our DFT code, 8 runs (1 to 2 atoms): 5 to 23 s each on 8 vCPUs (AMD EPYC).", "a search for forms and paths with the learned potential PET-OMat-S 1.0, which only proposes structures (127 atoms): 410 s on 8 vCPUs (Intel Xeon).", "a stretch of the search for the lowest path, which is many r²SCAN relaxations and elastic bands, in our DFT code (127 atoms): 138 s on one H100.", "r²SCAN single points at the full cutoff, on the fine mesh with a search for lower electronic states, and on the coarse mesh, in our DFT code, 6 runs (127 to 128 atoms): 42 to 112 s each on one H100.", "single points in PBEsol, RPBE, optB86b-vdW, in our DFT code, 2 runs (127 to 128 atoms): 28 to 87 s each on one H100.", "a search for single sites' forms with the learned potential PET-OMat-S 1.0, which only proposes structures, 2 runs (127 to 128 atoms): 62 to 508 s each on 4 vCPUs (AMD EPYC).", "r²SCAN relaxations of one site, in our DFT code, 2 runs (127 to 128 atoms): 89 to 99 s each on 8 vCPUs (AMD EPYC, Intel Xeon 6975P-C)."]}